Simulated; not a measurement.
{"formula": "CaPd2Zn", "space_group": "R-3m", "property": "relaxed structure and formation energy", "method": {"name": "r²SCAN", "program": "dft", "known_error": "On alloys and other crystals with few anions or none in our tests, it missed measured formation enthalpies by 0.05 eV per atom and volumes by 1.5% on average. Its competing phases and elements may have used any of our builds. Put on one zero, their energies agreed within 0.13 meV per atom in nine of ten, but about one magnetic run in fifty ended in another state."}, "notes": ["A learned potential took the relaxation's first steps, and DFT finished it. No distortion of lower symmetry was looked for, except any that an order of spins or orbitals brings, so the crystal may be unstable against one.", "The hull is built from a list of measured and predicted phases of these elements, in the same method. Most of those were relaxed by a learned potential and then loosely by DFT, which in a few left the potential's cell as it was.", "In our tests the cohesive energies of 22 transition metals missed by 0.4 eV per atom on average, and a compound carries its elements' errors in proportion.", "The states at the Fermi level are averaged over about 0.1 eV.", "The formation energy is relative to fcc Ca, fcc Pd (ferromagnetic in r²SCAN, unlike the real metal; the moments lower that metal by about 10 meV per Pd atom) and hcp Zn."], "structure": {"cell": {"a": 4.372, "c": 14.18}, "sites": [["Ca", "3a", 0, 0, 0], ["Pd", "6c", 0, 0, 0.2052], ["Zn", "3b", 0, 0, 0.5]], "relaxed_in": "r²SCAN", "before_relaxation": {"source": "a calculated one from the Alexandria database", "space_group": "R-3m", "cell": {"a": 4.414, "c": 14.222}, "sites": [["Ca", "3a", 0, 0, 0], ["Pd", "6c", 0, 0, 0.2074], ["Zn", "3b", 0, 0, 0.5]]}}, "values": {"formation_energy_eV_per_atom": -0.619, "energy_above_hull_meV_per_atom": 80, "cohesive_energy_eV_per_atom": 3.56, "band_gap_eV": 0.0, "states_at_fermi_level_per_eV_per_atom": 0.35, "unenhanced_sommerfeld_coefficient_mJ_per_K2_per_mol_of_atoms": 0.82, "density_g_per_cm3": 6.75, "volume_Å3_per_atom": 19.56, "magnetic_order": "none", "dimensions_of_bonding": 3, "is_polar": false, "nearest_neighbours_Å": {"Pd–Zn": 2.58, "Ca–Pd": 2.91}, "neighbours": {"Ca": "8 Pd (2 at 2.91 and 6 at 3.11 Å) and 6 Zn at 3.46 Å", "Pd": "3 Zn at 2.58 Å, 3 Pd at 2.75 Å and 4 Ca (1 at 2.91 and 3 at 3.11 Å)", "Zn": "6 Pd at 2.58 Å and 6 Ca at 3.46 Å [distorted icosahedron]"}, "lowest_mixture_of_other_formulas": [{"formula": "Ca2Pd3Zn", "space_group": "R-3m", "share_of_atoms": 0.75, "formation_energy_eV_per_atom": -0.733, "structure_is_from": "Alexandria"}, {"formula": "PdZn", "space_group": "P4/mmm", "share_of_atoms": 0.25, "formation_energy_eV_per_atom": -0.596, "structure_is_from": "the Materials Project"}], "energy_above_that_mixture_meV_per_atom": 80}, "notes_on_the_results": {"notes": ["Another structure of this formula, one built by analogy with a form of MgPd₂Zn, in space group Fm-3m, lies 79 meV per atom above the crystal.", "No lower state came from starting with parallel spins."]}, "run_times": {"relaxation_and_ground_state": ["The learned potential PET-MAD, first guess at the structure, which DFT may not use (4 atoms): 12 s on 4 vCPUs (Intel Xeon).", "r²SCAN single point, 4 runs (4 atoms): from 5 s (448 k-points, light settings) to 14 s (128 k-points, spin-polarised) on 4 vCPUs (Intel Xeon), summing to 34 s.", "r²SCAN relaxation (4 atoms, 675 k-points, 8 steps): 14 s on 4 vCPUs (Intel Xeon).", "r²SCAN relaxation (4 atoms, 2,700 k-points, 5 steps): 11 s on 16 vCPUs (AMD EPYC).", "r²SCAN single point with band energies (4 atoms, 675 k-points, bands at 292 k-points): 16 s on 4 vCPUs (Intel Xeon).", "Together these used 8.0 vCPU-minutes."]}}